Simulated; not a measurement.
{"formula": "Ba3PrRhO6", "space_group": "R-3c", "property": "band gap", "method": {"name": "HSE06, without phonons or spin–orbit coupling", "program": "our DFT code", "known_error": "In our tests on 13 compounds of Ru, Rh or Os without moments, to which it gave under 2.3 eV, HSE06's gap was always wider than the measured one, by 0.35 eV on average."}, "notes": ["If this gap lies between the filled and the empty d levels of Rh, excitations within that shell can absorb light far below it.", "HSE06's band edges were sought on its k-mesh, at points where the ground state's bands lie at or near their edges, and where its own levels pointed to a narrower gap. So a place that symmetry doesn't fix is usually taken from those bands, and is only rough.", "Real 4f levels can lie within the gap, and absorb light below it.", "Coordinates of k are in the reciprocal axes of the conventional cell.", "The remaining notes are on the crystal's structure and ground state.", "Pr is calculated as trivalent, with its 4f electrons held in the core, so their moment and levels are left out. Its PAW file is pslibrary's, regenerated with an added f projector that was set by agreement with VASP.", "Pr's filled 4f level can really lie above the anions' bands, and narrow the gap greatly. Pr₂O₃'s measured optical gap is 3.9 eV (quoted by Boust et al., arXiv:2110.00400), while in our test HSE06 gave 5.3 with Pr's 4f shell frozen."], "values": {"band_gap_eV": 3.55, "gap_type": "indirect", "valence_top_at": "Γ", "conduction_bottom_at": "near k = (0.21, 0.21, 0)", "least_direct_gap_eV": 3.64, "least_direct_gap_at": "near k = (0.21, 0.21, 0)"}, "structure": {"cell": {"a": 10.354, "c": 11.863}, "sites": [["Ba", "18e", 0.3684, 0, 0.25], ["Pr", "6a", 0, 0, 0.25], ["Rh", "6b", 0, 0, 0], ["O", "36f", 0.0192, 0.1728, 0.3923]], "relaxed_in": "r²SCAN", "starting_structure": "a guess, made by putting other elements into another crystal's structure, and relaxing or resizing it with learned potentials"}, "ground_state": {"method": "r²SCAN", "program": "our DFT code", "energy_above_hull_meV_per_atom": 0, "band_gap_eV": 2.25, "magnetic_order_without_4f_moments": "none"}, "notes_on_the_results": {"notes": ["At their nearest, the two edges' k-points lie 0.26 Å⁻¹ apart."]}, "run_times": {"this_property": ["Our DFT code, HSE06 single point with band energies (22 atoms, 32 k-points, bands at 3 k-points): 3.0 min on 16 vCPUs (Intel Xeon)."]}}